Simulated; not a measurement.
{"formula": "Hf2ZrAl", "space_group": "P4/mmm", "property": "surface energy and work function", "of": {"face": "(1 0 1)", "terminations": ["HfAl, with HfZr at 1.54 Å beneath it as cut", "HfZr, with HfAl at 1.54 Å beneath it as cut"]}, "method": {"name": "r²SCAN on a slab", "program": "dft", "known_error": "In our r²SCAN tests, work functions were 0.2 eV too low on average and up to 0.7 (37 faces of 16 crystals), and five elements' mean surface energies within 21% of measurement; compounds' are untested."}, "notes": ["The surface stress is rough: in our test on one face of a metal, it went from 0.8 to 1.9 N/m with the mesh and the thickness.", "The cut breaks 15.0 Hf–Al (3.07 Å), 15.0 Hf–Zr (3.07 Å), 7.5 Hf–Hf (3.07 Å) and 7.5 Zr–Al (3.07 Å) bonds per nm², for the two new faces together.", "The slab's two sides differ, so its energy and stress are their means, and any pair of numbers is in the order of the terminations.", "The slab is bare and stoichiometric. A learned potential (PET-OMat) chose its cut and starting positions, from which r²SCAN relaxed it, with its middle held. A reconstruction may have been missed, and no other thickness was tried.", "The values leave out spin–orbit coupling."], "values": {"mean_surface_energy_J_per_m2": 2.11, "work_function_eV": [3.67, 3.4], "mean_tensile_surface_stress_averaged_over_directions_N_per_m": 2.0, "outer_atoms_move_out_from_slab_middle_A": [{"Hf": -0.09, "Al": -0.16}, {"Hf": -0.09, "Zr": -0.03}]}, "structure": {"cell": {"a": 4.339, "c": 4.342}, "sites": [["Hf", "2e", 0, 0.5, 0.5], ["Zr", "1a", 0, 0, 0], ["Al", "1c", 0.5, 0.5, 0]], "relaxed_in": "r²SCAN", "starting_structure": "a calculated one from the Alexandria database", "slab": {"atoms": 20, "thickness_A": 15.3, "surface_cell": {"a": 4.34, "b": 6.14, "gamma": 90.0}}}, "ground_state": {"method": "r²SCAN", "program": "dft", "energy_above_hull_meV_per_atom": 31, "magnetic_order": "none"}, "notes_on_the_results": {"notes": ["Another cut of this face gives 2.07 J/m²."]}, "run_times": {"this_property": ["The learned potential PET-OMat, first guess at the structure, which DFT may not use (4 atoms): 11 s on 4 vCPUs (AMD EPYC).", "The learned potential PET-OMat, screening and relaxations of candidate slabs, 4 runs (at most 112 atoms): from 20 s (1 face) to 94 s (13 faces) on 16 vCPUs, summing to 3.1 min.", "r²SCAN relaxation in a fixed cell, 4 runs (cell with vacuum): from 37 s to 1.9 min (both of those: 16 atoms, 81 k-points, 4 steps) on 16 vCPUs (Intel Xeon), summing to 5.1 min.", "r²SCAN single point, 5 runs: from 27 s (16 atoms, 169 k-points, cell with vacuum) to 66 s (20 atoms, 117 k-points, cell with vacuum) on 16 vCPUs, summing to 4.0 min.", "r²SCAN single point, 3 runs (4 atoms): from 20 s (2,535 k-points) to 51 s (2,574 k-points) on 4 vCPUs (Intel Xeon), summing to 1.7 min.", "Together these used 3.4 vCPU-hours.", "These runs were for 4 cuts of its faces together."]}}